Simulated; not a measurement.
{"formula": "LaAlO3", "space_group": "Pm-3m", "property": "pair of antisites", "of": {"defect": "Al and La on each other's sites", "ends_as": "another defect, in which an exchanged atom lies far from the site that it was given", "charge": 0}, "method": {"name": "r²SCAN supercell, relaxed in a fixed cell", "program": "dft", "known_error": "It wasn't checked against measurement; in seven tests a larger cell changed it by up to 0.34 eV, and may change it by more where the two atoms aren't neighbours or leave their sites."}, "notes": ["Two nearby atoms of unlike elements, from among Al and La, were exchanged in a supercell of 80 atoms that repeats every 10.7 Å, and all atoms were relaxed in the fixed cell.", "Only the neutral defect was calculated, though in a crystal with a gap a charged one may cost less.", "The remaining notes are on the crystal's structure and ground state.", "A measured crystal that otherwise matches it is reported with a distortion to a lower symmetry, which the calculated one lacks.", "The gap in r²SCAN is typically 20 to 30% too narrow, by our tests."], "caution": "Some of these results are doubtful; see the notes after them.", "structure": {"cell": {"a": 3.787}, "sites": [["La", "1a", 0, 0, 0], ["Al", "1b", 0.5, 0.5, 0.5], ["O", "3c", 0, 0.5, 0.5]], "relaxed_in": "r²SCAN", "starting_structure": "a calculated one from the Materials Project"}, "values": {"energy_to_exchange_two_nearby_atoms_eV": 12.09}, "ground_state": {"method": "r²SCAN", "program": "dft", "energy_above_hull_meV_per_atom": 0, "magnetic_order": "none"}, "notes_on_the_results": {"notes": ["The pair is Al–La (3.28 Å), whose exchange takes 12.09 eV.", "The exchanged Al ends 1.0 Å from the site that it was given, so the energy is that of what the swap turns into, and not of a plain pair of antisites. The distances that shorten by 0.4 Å or more, to under 3.6 Å, are 3 La–O from 2.68 to 2.27 Å, 3 Al–O from 2.68 to 1.80 Å, 1 Al–Al from 3.28 to 2.46 Å and 3 Al–La from 3.79 to 3.37 Å. One Al atom moves by 1.0 Å.", "The crystal's gap in r²SCAN is 4.02 eV, and the swap leaves 4.0 electrons in it, about 0.6 eV above the valence band, and 2.0 empty states in it, about 2.5 eV above the valence band. Further filled levels lie up to about 0.3 eV above the valence band.", "A learned potential (PET-OMat) finds the crystal itself ready to distort, which may be its own error, so DFT started from the undistorted crystal. Other minima weren't looked for, and one may be lower."]}, "run_times": {"this_property": ["The learned potential PET-OMat, relaxations of a supercell with an antisite pair (80 atoms, 1 defect position): 30 s on 16 vCPUs (AMD EPYC).", "r²SCAN relaxation in a fixed cell, 2 runs (80 atoms, 2×2×2 k-mesh): 67 s (5 steps) and 1.8 min (15 steps) on 16 vCPUs.", "r²SCAN single point, 3 runs (80 atoms): from 10 s (16 k-points) to 33 s (2×2×2 k-mesh, spin-polarised) on 16 vCPUs (AMD EPYC), summing to 69 s.", "r²SCAN single point, 2 runs (5 atoms): 1 s (128 k-points) and 2 s (256 k-points) on 4 vCPUs (AMD EPYC).", "Together these used 73 vCPU-minutes.", "Its runs, timed or not, include those on the perfect crystal."]}}